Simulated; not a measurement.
{"material": "amorphous Ta₀.₆Al₀.₄O₂.₁ on SiGe", "family": "amorphous insulators on silicon, germanium and other cubic channels", "design": {"channel": "SiGe", "host": "Ta", "guest": "Al", "share": 0.4, "nitrogen": 0}, "what": "one cell of amorphous Ta₀.₆Al₀.₄O₂.₁", "formula": "Al14Ta20O71", "method": "Quenched from the melt with the learned potential PET-MAD, which also gave the vibrations, and relaxed with its cell in r²SCAN (our DFT code). The gap with vibrations is from one snapshot, so its difference from the gap at rest is noisy. A gap is at Γ. It passes over one filled level for every 20 anions, and up to as many empty ones that are spread over fewer than ten atoms. The optical permittivity is from r²SCAN in VASP.", "check_against_measurements": {"summary": "This method failed its check, against internal photoemission from one group on 12 channels and photoemission from seven groups on silicon. Between channels, a change in the insulator's conduction edge over the channel's valence edge was 0.68 eV off (root mean square), where 0.5 was allowed and predicting no change gives 0.70. A change of insulator was 0.69 eV off for electrons, against 0.64, and 0.87 for holes, against 0.92. Without silica, both were about twice as far off as predicting no change. Against internal photoemission, the conduction edges of insulators other than silica lay 0.5 eV too low on silicon, on average, and 0.5 eV too high on germanium. Barriers for holes were 0.7 eV too high on average, and Al₂O₃'s and HfO₂'s on silicon 0.9 to 2.3 eV too high. Nine of the alloy channels weren't compared, SiGe among them. The channel's gap, which the barrier for electrons subtracts, is unchecked, as are the density, the permittivity and the bonds.", "properties": {}}, "caveats": ["By our own rule, a cell is partly crystallised if its cations' strongest Bragg peak is over half a perfect crystal's. Glassy ones have 0.15 to 0.4 of it, and some lie between.", "The hybrid's gaps of these glasses can miss those of real films by about 2 eV either way. Silica's is 9.9 eV against a measured 8.9 (Afanas'ev and Stesmans, 2000)."], "quench_ps": 13.8, "partly_crystallised": false, "density_g_cm3": 5.524, "optical_permittivity_zz": 3.213, "gap_ev": {"r2scan": 4.255, "hse06": 5.378, "dielectric_dependent_pbe0": 6.739, "dielectric_dependent_pbe0_with_vibrations": 6.249}, "cations": {"Al": {"anions_around": 4.5, "median_bond_angstrom": 1.804}, "Ta": {"anions_around": 5.3, "median_bond_angstrom": 1.924}}, "largest_force_left_ev_angstrom": 0.054, "structure_from_learned_potential": {"lattice_angstrom": [[11.425, 0.0, 0.0], [0.0, 11.425, 0.0], [0.0, 0.0, 11.425]], "sites_fractional": [["O", 0.93, 0.2155, 0.2395], ["Al", 0.0284, 0.1294, 0.9971], ["Ta", 0.2271, 0.4549, 0.3355], ["O", 0.9379, 0.6691, 0.1816], ["Al", 0.9684, 0.1023, 0.3556], ["Al", 0.7742, 0.0973, 0.5857], ["O", 0.8688, 0.1555, 0.0183], ["O", 0.4979, 0.221, 0.1784], ["O", 0.2914, 0.0001, 0.7902], ["O", 0.4199, 0.1436, 0.4008], ["O", 0.1588, 0.9301, 0.5381], ["O", 0.485, 0.3165, 0.5708], ["O", 0.9628, 0.4945, 0.8842], ["Ta", 0.8044, 0.7827, 0.1333], ["O", 0.7039, 0.1188, 0.2352], ["Ta", 0.0603, 0.196, 0.6034], ["Al", 0.449, 0.9113, 0.3111], ["Ta", 0.782, 0.2291, 0.1392], ["Al", 0.8588, 0.5274, 0.1971], ["Al", 0.5536, 0.1518, 0.3112], ["O", 0.4543, 0.9295, 0.1613], ["O", 0.0706, 0.8151, 0.7692], ["O", 0.967, 0.246, 0.8507], ["O", 0.5929, 0.3022, 0.3508], ["O", 0.0702, 0.1698, 0.4452], ["Al", 0.4746, 0.3634, 0.2548], ["Ta", 0.1013, 0.6332, 0.1313], ["O", 0.8998, 0.1896, 0.6013], ["O", 0.7456, 0.1407, 0.7524], ["O", 0.546, 0.7977, 0.6451], ["O", 0.6475, 0.1626, 0.5301], ["O", 0.3346, 0.3978, 0.1674], ["O", 0.1327, 0.7978, 0.2181], ["O", 0.2234, 0.5894, 0.2395], ["O", 0.2632, 0.1915, 0.5964], ["Ta", 0.1616, 0.8493, 0.3897], ["O", 0.0928, 0.7402, 0.001], ["Ta", 0.5241, 0.8975, 0.0196], ["Ta", 0.3173, 0.4216, 0.0065], ["O", 0.8631, 0.6984, 0.9517], ["O", 0.5496, 0.483, 0.1961], ["O", 0.4012, 0.2854, 0.9639], ["O", 0.7734, 0.8593, 0.2724], ["Ta", 0.9867, 0.8407, 0.9134], ["Ta", 0.1723, 0.9256, 0.7009], ["O", 0.8337, 0.5119, 0.3487], ["O", 0.1537, 0.3225, 0.2845], ["O", 0.7327, 0.6255, 0.1501], ["O", 0.9346, 0.8827, 0.0872], ["Ta", 0.7961, 0.2415, 0.8612], ["O", 0.6908, 0.8623, 0.0459], ["O", 0.0865, 0.3526, 0.6519], ["O", 0.0829, 0.0668, 0.7016], ["O", 0.1811, 0.5263, 0.0286], ["O", 0.4908, 0.5676, 0.526], ["Ta", 0.0907, 0.6267, 0.5143], ["O", 0.8426, 0.8827, 0.829], ["Al", 0.5132, 0.2006, 0.0246], ["Ta", 0.8009, 0.5474, 0.4983], ["O", 0.2278, 0.7069, 0.4521], ["O", 0.8336, 0.0582, 0.4225], ["O", 0.9361, 0.5625, 0.5822], ["Ta", 0.4144, 0.1613, 0.5599], ["O", 0.7951, 0.389, 0.145], ["O", 0.0745, 0.2822, 0.0365], ["O", 0.0765, 0.5184, 0.3939], ["O", 0.0368, 0.9672, 0.3209], ["O", 0.5216, 0.0566, 0.9806], ["O", 0.575, 0.9966, 0.3531], ["O", 0.1459, 0.6056, 0.6792], ["Al", 0.0409, 0.3207, 0.1833], ["Ta", 0.5494, 0.7123, 0.5056], ["Ta", 0.8159, 0.5675, 0.856], ["O", 0.0361, 0.9945, 0.9156], ["O", 0.7734, 0.3929, 0.81], ["O", 0.7139, 0.422, 0.5488], ["O", 0.4899, 0.7762, 0.373], ["O", 0.4077, 0.8453, 0.9123], ["O", 0.3663, 0.4597, 0.6967], ["O", 0.6792, 0.5481, 0.9417], ["O", 0.0049, 0.4726, 0.1633], ["O", 0.5186, 0.7255, 0.0831], ["O", 0.5986, 0.8973, 0.8273], ["Ta", 0.7199, 0.8414, 0.7335], ["Al", 0.0602, 0.9317, 0.1715], ["Al", 0.3994, 0.446, 0.5402], ["Ta", 0.5752, 0.5795, 0.0708], ["O", 0.0925, 0.0675, 0.1192], ["O", 0.3888, 0.4136, 0.3788], ["O", 0.7099, 0.6879, 0.4842], ["O", 0.3132, 0.8166, 0.6756], ["O", 0.4374, 0.5249, 0.9809], ["O", 0.7504, 0.9424, 0.6128], ["Al", 0.0477, 0.3696, 0.9092], ["Al", 0.7283, 0.9917, 0.3332], ["O", 0.7643, 0.6709, 0.7312], ["O", 0.243, 0.4659, 0.518], ["Al", 0.6263, 0.3077, 0.5001], ["O", 0.1959, 0.3927, 0.8589], ["Ta", 0.4259, 0.9024, 0.755], ["Ta", 0.2069, 0.4573, 0.7009], ["O", 0.4661, 0.0319, 0.6487], ["O", 0.3029, 0.9205, 0.3539], ["O", 0.015, 0.7575, 0.4605], ["O", 0.6711, 0.2428, 0.9976]]}, "structure_after_r2scan": {"lattice_angstrom": [[11.44, 0.135, -0.182], [0.135, 11.18, 0.32], [-0.182, 0.32, 12.077]], "sites_fractional": [["O", 0.9384, 0.2165, 0.2351], ["Al", 0.0356, 0.1467, 0.9979], ["Ta", 0.221, 0.4523, 0.3363], ["O", 0.9349, 0.6707, 0.1765], ["Al", 0.9736, 0.1016, 0.3458], ["Al", 0.7894, 0.0811, 0.5454], ["O", 0.8767, 0.1695, 0.0248], ["O", 0.5012, 0.2243, 0.1774], ["O", 0.3003, 0.9867, 0.7746], ["O", 0.4264, 0.1015, 0.3859], ["O", 0.1632, 0.8834, 0.5423], ["O", 0.4773, 0.2979, 0.5511], ["O", 0.9514, 0.5209, 0.9164], ["Ta", 0.8054, 0.7918, 0.1168], ["O", 0.7139, 0.1246, 0.2311], ["Ta", 0.0664, 0.1739, 0.592], ["Al", 0.4369, 0.9399, 0.3323], ["Ta", 0.7863, 0.2361, 0.1354], ["Al", 0.8561, 0.53, 0.1979], ["Al", 0.5626, 0.1453, 0.2995], ["O", 0.4365, 0.9422, 0.1844], ["O", 0.0834, 0.8142, 0.7916], ["O", 0.9744, 0.2801, 0.8742], ["O", 0.583, 0.2917, 0.3504], ["O", 0.0674, 0.1604, 0.4407], ["Al", 0.4707, 0.3652, 0.2538], ["Ta", 0.0931, 0.6345, 0.1307], ["O", 0.9054, 0.1646, 0.5959], ["O", 0.7593, 0.172, 0.7789], ["O", 0.5616, 0.7802, 0.6737], ["O", 0.6538, 0.1491, 0.5242], ["O", 0.3393, 0.3969, 0.1626], ["O", 0.1241, 0.7911, 0.2191], ["O", 0.2199, 0.5807, 0.2283], ["O", 0.265, 0.1643, 0.5661], ["Ta", 0.1533, 0.8373, 0.3855], ["O", 0.0913, 0.7473, 0.0082], ["Ta", 0.5042, 0.9079, 0.0521], ["Ta", 0.3169, 0.4324, 0.0133], ["O", 0.8507, 0.7313, 0.9618], ["O", 0.5542, 0.4785, 0.1926], ["O", 0.4046, 0.302, 0.9664], ["O", 0.7952, 0.8609, 0.2539], ["Ta", 0.9887, 0.862, 0.9148], ["Ta", 0.188, 0.8913, 0.6963], ["O", 0.8207, 0.5167, 0.339], ["O", 0.1653, 0.3135, 0.2843], ["O", 0.7301, 0.6351, 0.1467], ["O", 0.9359, 0.8967, 0.078], ["Ta", 0.8043, 0.268, 0.878], ["O", 0.6701, 0.8771, 0.056], ["O", 0.1003, 0.3224, 0.6544], ["O", 0.0967, 0.0399, 0.6846], ["O", 0.1609, 0.5144, 0.0276], ["O", 0.4724, 0.5672, 0.5352], ["Ta", 0.0847, 0.6046, 0.5009], ["O", 0.8541, 0.9059, 0.8192], ["Al", 0.5166, 0.2133, 0.0319], ["Ta", 0.7922, 0.5387, 0.4823], ["O", 0.2186, 0.6817, 0.4283], ["O", 0.8406, 0.0518, 0.4076], ["O", 0.9315, 0.5386, 0.5602], ["Ta", 0.4156, 0.1376, 0.5375], ["O", 0.7918, 0.3981, 0.1428], ["O", 0.0898, 0.2908, 0.0472], ["O", 0.0658, 0.5042, 0.3824], ["O", 0.0342, 0.9646, 0.3104], ["O", 0.5117, 0.066, 0.9979], ["O", 0.5939, 0.9885, 0.337], ["O", 0.1416, 0.5902, 0.6589], ["Al", 0.0528, 0.3167, 0.1845], ["Ta", 0.5407, 0.7124, 0.5346], ["Ta", 0.8028, 0.5872, 0.8749], ["O", 0.0371, 0.0168, 0.9138], ["O", 0.764, 0.427, 0.8264], ["O", 0.7073, 0.4102, 0.5311], ["O", 0.4766, 0.8149, 0.4286], ["O", 0.4305, 0.849, 0.9205], ["O", 0.3591, 0.4239, 0.6832], ["O", 0.6605, 0.5856, 0.9487], ["O", 0.0021, 0.4695, 0.1686], ["O", 0.5023, 0.7327, 0.1176], ["O", 0.6078, 0.9331, 0.8068], ["Ta", 0.7273, 0.8593, 0.7338], ["Al", 0.0585, 0.9328, 0.1689], ["Al", 0.3896, 0.4366, 0.5334], ["Ta", 0.5691, 0.5934, 0.0814], ["O", 0.1, 0.0669, 0.113], ["O", 0.3872, 0.4182, 0.3732], ["O", 0.6951, 0.679, 0.4936], ["O", 0.3332, 0.7884, 0.6976], ["O", 0.4262, 0.5484, 0.9945], ["O", 0.7623, 0.9363, 0.6022], ["Al", 0.0591, 0.4068, 0.9394], ["Al", 0.7419, 0.9835, 0.316], ["O", 0.7783, 0.6883, 0.7459], ["O", 0.2342, 0.4543, 0.5078], ["Al", 0.6197, 0.2955, 0.4916], ["O", 0.1937, 0.4107, 0.8595], ["Ta", 0.441, 0.8937, 0.7648], ["Ta", 0.2038, 0.438, 0.7029], ["O", 0.4635, 0.011, 0.6332], ["O", 0.2846, 0.918, 0.3516], ["O", 0.0076, 0.7439, 0.451], ["O", 0.6712, 0.2528, 0.0064]]}, "run_times": ["r²SCAN and HSE06 on the channel's crystal in our DFT code (8 atoms): 40 s on 16 vCPUs (AMD EPYC).", "melt, quench and vibrations of the glass with PET-MAD, 6 runs (105 atoms): 1,544 to 1,998 s each on 4 vCPUs (AMD EPYC, Intel Xeon).", "r²SCAN relaxation of the glass in our DFT code, 6 runs (105 atoms): 143 to 488 s each on 16 vCPUs (AMD EPYC).", "levels of the glass in our DFT code, once with HSE06 and twice with dielectric-dependent PBE0, 6 runs (105 atoms): 181 to 343 s each on 16 vCPUs (AMD EPYC).", "melt and quench of the insulator on the channel with PET-MAD, 10 runs (228 atoms): 685 to 3,094 s each on 16 vCPUs (AMD EPYC, Intel Xeon).", "r²SCAN relaxation of the stack in our DFT code, 10 runs (228 atoms): 155 to 822 s each on 16 vCPUs (AMD EPYC, Intel Xeon)."]}